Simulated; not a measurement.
{"formula": "CaGaO(BO3)", "space_group": "Ccc2", "property": "point defect", "of": {"defect": "N on O's site", "site": ["O", "8d", 0.1971, 0.3641, 0.3229]}, "method": {"name": "DD-RSH-CAM supercell at one k-point, with the atoms held where r²SCAN left them after a search in PBEsol, and corrected for its size", "program": "VASP 6.6.1, with our DFT code for the band gap and the permittivities, and pydefect 0.10.1 for the correction", "known_error": "Four deep acceptors' levels were 0.4 to 1.2 eV deeper than measured."}, "notes": ["Only the nearest neighbours are listed, so longer bonds may be left out.", "The remaining notes are on the crystal's structure and ground state.", "The gap in r²SCAN is typically 20 to 30% too narrow, by our tests."], "caution": "Some of these results are doubtful; see the notes after them.", "values": {"host_band_gap_eV": 8.35, "stable_charges": null, "transition_levels": [{"charges": "+3/+2", "above_valence_band_eV": 2.05, "below_conduction_band_eV": 6.3}, {"charges": "+2/0", "above_valence_band_eV": null, "below_conduction_band_eV": null}, {"charges": "0/-1", "above_valence_band_eV": 4.96, "below_conduction_band_eV": 3.39}]}, "structure": {"cell": {"a": 8.302, "b": 15.485, "c": 5.846}, "sites": [["Ca", "8d", 0.1421, 0.0909, 0], ["Ga", "8d", 0.0178, 0.2941, 0.2731], ["B", "8d", 0.24, 0.3917, 0.5401], ["O", "8d", 0.0368, 0.2288, 0.0182], ["O", "8d", 0.129, 0.0569, 0.5735], ["O", "8d", 0.1528, 0.3701, 0.7333], ["O", "8d", 0.1971, 0.3641, 0.3229]], "relaxed_in": "r²SCAN", "starting_structure": "a measured one from the Crystallography Open Database"}, "ground_state": {"method": "r²SCAN", "program": "our DFT code", "energy_above_hull_meV_per_atom": 10, "magnetic_order": "none"}, "notes_on_the_results": {"notes": ["Charges from +3 to −1 were calculated, in a supercell of 84 atoms whose images lie 10.2 Å apart. There, at one mean-value k-point, away from Γ, VASP relaxed 19 defect structures with PBEsol, and then, with r²SCAN, the best at each charge that the defect held. A relaxation stops, often at its first step in the second functional, once it is predicted to gain under 4 meV more in the first or 8 meV in the second, and that gain is counted. One that runs out of steps may have up to 50 meV left. The size correction (after Kumagai and Oba) uses a static permittivity of 5.7 to 8.0 by axis. Of three sites it is on the one that is lowest at a charge of −1, by 0.20 and 0.30 eV in PBEsol. Its other charges were started only there, and on another site its levels may differ. Of the four sites that O has, only three were calculated.", "VASP then ran DD-RSH-CAM on five of the defect's structures and on the perfect cell, with the atoms held. Those are the states that were stable in r²SCAN or might become so, and the hybrid hasn't tested any other charge. The valence-band top is the perfect cell's highest level, moved by r²SCAN's step from its k-point to the true top, and the gap of 8.3 eV is DD-RSH-CAM's by our DFT code. DD-RSH-CAM's share of exact exchange falls from 100% at short range to 37% at long range, which is the inverse of the crystal's electronic permittivity, and is half way between at 0.3 Å.", "The study in r²SCAN has these doubts. The closed shell at a charge of +1 came out unstable beside a stable open one, from whose structure it wasn't started. So a lower form or spin of it may have been missed, and its energy and levels aren't settled. The hybrid ran only on its structures, so a level beside a charge of +1 isn't settled here either.", "As the Fermi level rises through the gap, the defect's charge seems to go from +3 to +2, then 0, then −1. (+3/+2) lies 2.05 eV above the valence-band top and 6.30 eV below the conduction-band bottom. (+2/0) isn't settled, and came out 3.22 eV above the valence-band top and 5.13 eV below the conduction-band bottom. It takes more than one electron at once (negative U), and there the charge +1 lies 0.88 eV higher. (0/−1) lies 4.96 eV above the valence-band top and 3.39 eV below the conduction-band bottom.", "Counting from the valence-band top, the study from r²SCAN's energies, in HSE06's gap of 5.9 eV, has (+3/+2) at 0.56 eV; (+2/0) at 1.47 eV; (0/−1) at 2.92 eV. That puts (+3/+2) 5.29 eV, (+2/0) 4.38 eV and (0/−1) 2.94 eV below HSE06's conduction-band bottom. Not all of that study's levels are settled.", "At a charge of −1, it has 1 B at 1.40 Å and 1 Ga at 1.84 Å, where O had 1 B at 1.39 Å and 1 Ga at 1.86 Å. At a charge of 0, with one unpaired electron and 84% of the atoms' spin on one N, it has 1 B at 1.48 Å and 1 Ga at 1.91 Å, where O had 1 B at 1.39 Å and 1 Ga at 1.86 Å. At a charge of +2, with one unpaired electron and 92% of the atoms' spin on one O and one N, it has 1 O at 1.33 Å, 1 B at 1.50 Å and 1 Ga at 1.91 Å, where O had 1 B at 1.39 Å and 1 Ga at 1.86 Å, and one O atom has moved 2.5 Å towards the defect's site. At a charge of +3, it has 1 O at 1.23 Å, 1 B at 1.55 Å and 1 Ga at 2.02 Å, where O had 1 B at 1.39 Å and 1 Ga at 1.86 Å, and lies 0.5 Å off the site, and one O atom has moved 1.8 Å towards the defect's site.", "At a charge of +3, DD-RSH-CAM leaves a force of 3.4 eV/Å, net of any in the perfect cell, on an atom, so that state might gain up to some tenths of an eV by relaxing.", "In the study in r²SCAN, the last hole at a charge of +3 is bound hardly more deeply, if at all, than one that traps itself in the perfect crystal, which gains 1.03 eV with its self-interaction avoided. So it may belong or pass to the host, and that charge may not be stable. In our tests on nine oxides of Zn, Cd or main-group metals, DD-RSH-CAM's gap was always wider than the measured one, by 0.7 eV on average. So this gap may be too wide, and levels may lie nearer one edge or both than is given."]}, "run_times": {"this_property": ["Our DFT code, r²SCAN DFPT permittivity and Born charges with their ground state (28 atoms, 24 k-points, further k-points of its own for the field's response): 76 s on 4 vCPUs (Intel Xeon 6975P-C).", "Our DFT code, RPA@r²SCAN dielectric matrix at one q-point with its ground state (28 atoms, 2 k-points, 1,568 empty bands, 150 eV screening cutoff): 47 s on 16 vCPUs (AMD EPYC).", "Our DFT code, DD-RSH-CAM single point (28 atoms, 24 k-points): 2.1 min on 16 vCPUs (AMD EPYC).", "Our DFT code, DD-RSH-CAM's screened stand-in single point with band energies (28 atoms, 24 k-points, bands at 1 k-point): 2.5 min on 16 vCPUs (AMD EPYC).", "Our DFT code, r²SCAN single point (28 atoms, 24 k-points): 9 s on 4 vCPUs (Intel Xeon 6975P-C).", "Our DFT code, HSE06 single point with band energies (28 atoms, 24 k-points, bands at 1 k-point): 1.7 min on 16 vCPUs (AMD EPYC).", "Our DFT code, r²SCAN single point with band energies (28 atoms, 48 k-points, bands at 4 k-points): 30 s on 4 vCPUs (AMD EPYC).", "Our DFT code, r²SCAN DFPT Γ-point phonons, permittivity and Born charges with their ground state (28 atoms, 24 k-points, further k-points of its own for the field's response): 82 s on 16 vCPUs (AMD EPYC).", "pydefect, finite-size charge corrections, 26 runs: 2 to 3 s each on 4 vCPUs, summing to 67 s.", "Its runs, timed or not, include those on the perfect crystal, and the semilocal search for the defect's structures."]}}